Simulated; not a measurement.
{"step": "CH3CH2I* → CH3CHI* + H*", "covered_by": "C2H5*, 5 in the cell, or 4.9 a nm²", "face": "Ru(0001)", "about": "Part of a network of reactions for the thermal atomic layer deposition of Ru on itself. The slab was cut from the crystal at rev-vdW-DF2's lattice (a = 2.711, c = 4.276 Å), and is 6.4 Å thick, with its lowest 50% of atoms held. In rev-vdW-DF2's tests of this slab with Cl, CO and an adatom, a finer k-mesh than the energies' moved an energy of adsorption by up to 0.01 eV (0.5%), a wider cell (where the site was the same) by 0.01 eV (0.6%), and more held layers by 0.07 eV (3.3%), where the percentages are of those energies' mean size.", "method": "Plane-wave PAW DFT in our DFT code. rev-vdW-DF2 made the structures and vibrations, from starts that learned potentials proposed, and r²SCAN+rVV10, optB88-vdW and RPBE are single points on those structures. optB88-vdW is close kin to rev-vdW-DF2, so their agreement shows little. RPBE has no dispersion, so it binds large fragments too weakly, to the slab and to each other. A star marks what is adsorbed. Energies are electronic, with no zero-point energy unless they say so. PET-MAD ran with D3 dispersion. The slab is Ru64, with its lowest 32 atoms held, in a cell of 1.02 nm² by 25 Å, with a dipole correction. Its k-mesh is 2×2 shifted for structures and 3×3 shifted for energies, which are extrapolated from a Gaussian smearing of 0.2 eV. Each energy had a search for lower electronic states. rev-vdW-DF2's also tested for a magnet, and the other methods have spin only where it found one. In a bond or a structure the slab's atoms are marked (s) and the layer's (l), and z is from the slab's highest atom under the layer alone. Atoms count as bonded within 1.22 times the sum of their covalent radii plus 0.1 Å, and hollows of different stacking aren't told apart. Wavenumbers are with the slab held still, so by the reduced mass the stretch of a bond to one of its atoms is too low, by up to about half where that atom is much the lighter. The layer is held still too, so the stretch of a heavy atom's bond to one of its light atoms can be several times too low. The layer's copies are spectators, and whatever the equation names is added to them. Every structure has that same count, which stay whole on the slab but are arranged anew, and its energy is taken against the layer alone, as its own search arranged it, which needn't be the lowest way. What is added can squeeze the spectators into the rest of a small cell, which can cost more than on a wide face at this coverage. Only a metal atom that is added, bare or in a complex, may bond to spectators, and not if one of its ligands is their like. Any other bond to one counts as another species, and so as another step. Whether such a layer would form, or last at a process's temperature, isn't tested here. Each reactant and product is at its lowest found, in a cell of its own with the whole layer.", "the_layer_alone_in_rev-vdW-DF2": {"copies_by_their_bonds": {"C to 3 Ru; H to 1 Ru": 2, "C to 2 Ru": 1, "C to 3 Ru; H to 1 Ru (×2)": 1, "C to 1 Ru": 1}}, "search": "The learned potential PET-MAD began 36 scans and 80 guesses with the bonds half made, tried tops in 80 further arrangements of the spectators, and refined the lowest. DFT tried 2 of its lowest paths, and a lower one may exist. Moves between sites, of the spectators too, are taken to be faster than the step.", "known_errors": ["Against 15 barriers of small molecules on Ru, Rh, Ir and NiAl, derived from measurements (three are those of functionals that match molecular beams, one of them RPBE), the mean absolute error was 0.41 eV (46% of the mean size) in rev-vdW-DF2, 0.50 (55%) in r²SCAN+rVV10, 0.35 (39%) in optB88-vdW and 0.16 (18%) in RPBE. On average rev-vdW-DF2 put the 7 from the gas 0.56 eV (77%) too low, the 5 splittings on the surface 0.29 eV (31%) too low and the 3 recombinations 0.28 eV (22%) too high. In rev-vdW-DF2, 29 differences between them of over 0.2 eV (0.87 on average) were 58% off, and 86% had the right sign. So rev-vdW-DF2 missed our pass mark (0.2 eV and 25%, with differences under 50% off and 85% right in sign). RPBE met it. Trends between faces are barely tested. No measured case had a halogen, a precursor or a large ligand, or was on Mo or a silicide.", "That check is of clean faces. Among spectators only two values were checked, water's binding among O on Ru and CO's barrier to burning among O on Rh (with 0.44 of a layer, against the measured 0.5), and the mean absolute error was 0.18 eV (20% of the mean size) in rev-vdW-DF2, 0.33 (37%) in r²SCAN+rVV10, 0.18 (21%) in optB88-vdW and 0.27 (30%) in RPBE. These are too few for a pass.", "A lower arrangement may exist. A fragment that is no step's reactant has seldom had such a start.", "Of 161 random states and tops on covered faces, a search twice as long from another seed found one lower by over 0.1 eV for 29 (18%), by 1.12 eV at most, and only a higher one for 25. It found one for 1 of the 2 that had none.", "In 14 random cases with no spin in the narrower cells, VASP's r²SCAN+rVV10 gave the saddles' heights over their two ends within 0.008 eV of this program's on average (1.0% of their mean size), and 0.04 eV at worst."], "outcome": "The top is a saddle that was converged on DFT's forces, with a negative curvature along its mode. DFT relaxations from its two sides gave the structures before and after it. Those could stop at 0.05 eV/Å, so either may be a shelf and no true minimum.", "top_above_the_reactants_eV": {"covered": {"r²SCAN+rVV10": 1.47, "optB88-vdW": 1.48, "RPBE": 2.01}}, "top_above_the_free_molecule_eV": {"covered": {"r²SCAN+rVV10": 0.44, "optB88-vdW": 0.58, "RPBE": 2.46, "signs": "agree"}}, "rates": {"about": "By transition-state theory, at kT/h over the highest in free energy of the top and the two sides, with no tunnelling, diffusion or count of equivalent paths. Where two fragments meet, a constant is per site, and is to be multiplied by both coverages. The adsorbate's atoms vibrate harmonically on a rigid slab, with imaginary modes and those under 50 cm⁻¹ raised to that, which understates the entropy of what is loosely bound. They leave out the layer's own vibrations and the entropy of its arrangements. The products apart have no energy here, so no rise to them is counted.", "°C": [200, 300, 400], "forward": {"rev-vdW-DF2_zero_point_change_to_the_top_eV": -0.15, "rev-vdW-DF2_prefactor_over_the_top_at_300_°C_per_s": "1.1e+12", "log10_rate_constant_per_s": {"rev-vdW-DF2": [-2.0, 0.5, 2.2], "r²SCAN+rVV10": [-2.1, 0.4, 2.2], "optB88-vdW": [-2.3, 0.3, 2.1], "RPBE": [-7.9, -4.4], "range_without_RPBE": [0.3, 0.2, 0.1]}}, "from_the_gas": {"about": "Of an ideal gas that is trapped at every collision, and then either leaves or takes this step, on 15 sites a nm². It assumes a free way to where the path begins, which may be a ready hole in the layer, so the real chance may be orders of magnitude lower.", "collisions_per_site_and_s_at_10_Pa": [6500.0, 5900.0, 5400.0], "log10_chance_per_collision_if_the_way_in_is_free": {"rev-vdW-DF2": [-10.0, -8.9, -8.1], "r²SCAN+rVV10": [-8.0, -7.3, -6.7], "optB88-vdW": [-9.5, -8.5, -7.8], "RPBE": [-29.6, -25.1, -21.9], "range": [21.6, 17.8, 15.2], "range_without_RPBE": [2.0, 1.6, 1.4]}}}, "in_rev-vdW-DF2": {"apart": {"CH3CH2I*": "I to 3 Ru", "H*": "H to 3 Ru"}, "along_the_path": {"before": {"eV_against_the_top_on_the_structures_mesh": -0.97, "parting_C5–H7_Å": 1.1, "bonded": "I to 2 Ru"}, "top": {"eV_against_the_top_on_the_structures_mesh": 0.0, "bonded": "C to 1 Ru; H to 1 Ru; I to 1 Ru"}, "after": {"eV_against_the_top_on_the_structures_mesh": -0.56, "parting_C5–H7_Å": 2.22, "bonded": "C to 1 Ru; H to 3 Ru; I to 1 Ru"}}, "at_the_top": {"bonds_to_the_slab_Å": {"C5–Ru(s)": [2.3], "H7–Ru(s)": [1.72], "I8–Ru(s)": [2.69]}, "own_bonds_Å": {"C1–H2": 1.1, "C1–H3": 1.1, "C1–H4": 1.1, "C1–C5": 1.52, "C5–H6": 1.09, "C5–I8": 2.21}, "bader_charge_e": -0.08, "bader_charges_e": {"C1": 0.03, "H2": 0.01, "H3": 0.02, "H4": 0.0, "C5": -0.31, "H6": 0.07, "H7": -0.01, "I8": 0.11}, "work_function_eV": {"the_layer_alone": 3.69, "with_it": 3.62}, "wavenumbers_cm-1": "904i 63 83 95 145 185 237 292 312 363 468 886 930 989 1024 1192 1349 1423 1429 1692 2930 2989 3023 3102", "to_the_nearest_spectators_Å": ["I8–H(l) 2.87", "I8–H(l) 2.98", "I8–H(l) 3.03"]}}, "notes": ["CH3CHI* has no energy on this layer, as no state was found in which both stay whole, with no bond between them that would count as another species.", "The clean face's top is no saddle.", "Where a top lies below the reactants or the products, the barrier is only the rise to the higher of those.", "In RPBE the reactant lies above the free molecule at this structure, so barriers and rates from that state mean little there."], "run_times": ["a search for a fragment's layers with the learned potential PET-MAD (141 atoms): 2,943 s on 16 vCPUs (AMD EPYC).", "anneals by molecular dynamics, and relaxations with a learned potential, and not DFT (99 atoms): 108 s on one shared H100.", "relaxations with a learned potential, and not DFT (99 atoms): 2 s on one shared H100.", "rev-vdW-DF2 relaxation of a slab in our DFT code, 5 runs (99 atoms): 84 to 169 s each on 16 vCPUs (AMD EPYC).", "rev-vdW-DF2 single point on a slab in our DFT code, with a search for lower electronic states, 3 runs (99 to 107 atoms): 53 to 309 s each on 16 vCPUs (AMD EPYC, Intel Xeon).", "a search for a fragment's poses with the learned potential PET-MAD (72 atoms): 176 s on 16 vCPUs (AMD EPYC).", "a search for a step's saddles with the learned potential PET-MAD, 2 runs (72 to 107 atoms): 2,262 to 4,177 s each on 16 vCPUs (AMD EPYC, Intel Xeon).", "a search for a fragment's poses among spectators with the learned potential PET-MAD (107 atoms): 464 s on 16 vCPUs (AMD EPYC).", "rev-vdW-DF2 search for a saddle and its ends in our DFT code, with the learned potential PET-MAD choosing the steps (107 atoms): 1,099 s on 16 vCPUs (Intel Xeon).", "r²SCAN+rVV10 single point on a slab in our DFT code, with a search for lower electronic states, 2 runs (99 to 107 atoms): 129 to 288 s each on 16 vCPUs (AMD EPYC, Intel Xeon).", "optB88-vdW single point on a slab in our DFT code, with a search for lower electronic states, 2 runs (99 to 107 atoms): 46 to 81 s each on 16 vCPUs (AMD EPYC, Intel Xeon).", "RPBE single point on a slab in our DFT code, with a search for lower electronic states, 2 runs (99 to 107 atoms): 39 to 61 s each on 16 vCPUs (AMD EPYC, Intel Xeon).", "rev-vdW-DF2 force constants of an adsorbate by finite differences in our DFT code, 2 runs (107 atoms): 342 to 403 s each on 16 vCPUs (AMD EPYC)."]}